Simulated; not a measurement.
{"formula": "ScMg14In", "space_group": "P4/mmm", "property": "optical response and colour of a metal", "method": {"name": "r²SCAN", "program": "dft", "known_error": "In our tests on 21 metals, its reflectance near 633 nm missed the measured one by 4 percentage points in the median, but by 19 to 28 in copper, TiN and AuAl₂, and in an earlier test by 38 in VN."}, "notes": ["The spectrum is that of independent particles, without local fields or spin–orbit coupling. The free electrons' damping isn't calculated, but taken as 0.1 eV. The transitions between bands are smeared by 0.1 eV, and their lifetimes, which would smooth peaks and dips, are left out.", "A reflectance is a flat surface's at normal incidence, and the colour is that of its mirror reflection in daylight. They and ε are means over polarisations. The film is free-standing and has that mean ε, and the sunlight is AM1.5G. The sphere is far smaller than the wavelength, and a value for a range is a mean over photon energy.", "The lowest plasmon is taken as the first energy at which ε₁ rises through zero with an ε₂ under 2, or under 5 if that zero is sharp. The strongest peak of energy loss can lie far higher. Over 8 eV ε₁ often grazes zero, so the plasmon can be many eV wide, and another zero could have counted. Its energy hasn't been tested against measurement."], "values": {"unscreened_plasma_energy_of_free_electrons_eV": 5.37, "least_unscreened_plasma_energy_over_polarisations_eV": 5.18, "polarisation_of_plasmon_and_onset": "none, as they are those of the mean ε", "lowest_plasmon_eV": 11.09, "interband_onset_eV": null, "reflectance_percent": {"450 nm": 84, "550 nm": 83, "633 nm": 86, "650 nm": 86}, "permittivity_at_633_nm": {"ε1": -27, "ε2": 12}, "interband_ε2": {"0.5 eV": 166, "0.75 eV": 96, "1 eV": 52, "1.25 eV": 34, "1.5 eV": 24, "2 eV": 11, "3 eV": 4.4, "5 eV": 1.0}, "plasmonic_quality_−ε1/ε2_at_633_nm": 2.1, "colour_CIELAB": {"L*": 93, "a*": 1, "b*": 0, "C*": 1}, "sunlight_absorbed_by_an_opaque_piece_percent": 14, "daylight_through_a_10_nm_film_percent": 23, "width_of_hyperbolic_range_eV": 0.0, "absorption_of_a_small_sphere_in_water_um2_per_um3": {"400 to 700 nm": 7.9, "700 to 1350 nm": 1.6}, "mean_interband_ε2_from_800_to_2500_nm": 67}, "structure": {"cell": {"a": 6.462, "c": 8.769}, "sites": [["Sc", "1a", 0, 0, 0], ["Mg", "1b", 0, 0, 0.5], ["Mg", "1d", 0.5, 0.5, 0.5], ["Mg", "2e", 0, 0.5, 0.5], ["Mg", "2f", 0, 0.5, 0], ["Mg", "8r", 0.248, 0.248, 0.2496], ["In", "1c", 0.5, 0.5, 0]], "relaxed_in": "r²SCAN", "starting_structure": "a calculated one from the Alexandria database"}, "ground_state": {"method": "r²SCAN", "program": "dft", "energy_above_hull_meV_per_atom": 75, "magnetic_order": "none"}, "notes_on_the_results": {"notes": ["The free electrons' plasma energy is 5.37 eV (5.2 across c and 5.7 along c). With the transitions between bands, the lowest plasmon lies at 11.09 eV, where the mean ε₁ rises through zero and ε₂, with the free electrons' part, is 0.08.", "The mean ε₂ of the transitions between bands is already over 1 at 0.3 eV, the lowest energy that is looked at, so no onset is given. A clear window, in which it stays under 1 just above the plasmon, is looked for only where the plasmon lies under 5 eV.", "The absorption of a small sphere of it in water has no strong, clear peak between 0.5 and 5 eV, but rises to 376 μm² per μm³ by 5 eV. The sphere's plasmon needs ε₁ near −3.5 and a small ε₂."]}, "run_times": {"this_property": ["r²SCAN single point with independent-particle optics (16 atoms, 245 k-points, 192 bands, k·p interpolation between the k-points): 2.6 min on 4 vCPUs (Intel Xeon)."]}}